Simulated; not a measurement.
{"formula": "BaMg2InGa", "space_group": "I4mm", "property": "relaxed structure and formation energy", "method": {"name": "r²SCAN", "program": "dft", "known_error": "On alloys and other crystals with few anions or none in our tests, it missed measured formation enthalpies by 0.05 eV per atom and volumes by 1.5% on average. Its competing phases and elements may have used one too. Put on one zero, their energies agreed within 0.13 meV per atom in nine of ten, but about one magnetic run in fifty ended in another state."}, "notes": ["A learned potential took the relaxation's first steps, and DFT finished it. No distortion of lower symmetry was looked for, except any that an order of spins or orbitals brings, so the crystal may be unstable against one.", "The hull is built from a list of measured and predicted phases of these elements, in the same method. Most of those were relaxed by a learned potential and then loosely by DFT, which in a few left the potential's cell as it was.", "The states at the Fermi level are averaged over about 0.1 eV.", "Our list of phases has no other structure of this formula, so none was compared."], "values": {"formation_energy_eV_per_atom": -0.402, "energy_above_hull_meV_per_atom": 3, "cohesive_energy_eV_per_atom": 2.54, "band_gap_eV": 0.0, "states_at_fermi_level_per_eV_per_atom": 0.42, "unenhanced_sommerfeld_coefficient_mJ_per_K2_per_mol_of_atoms": 1.0, "density_g_per_cm3": 4.42, "volume_Å3_per_atom": 27.83, "magnetic_order": "none", "dimensions_of_bonding": 3, "is_polar": true, "nearest_neighbours_Å": {"In–Ga": 2.74, "Mg–Ga": 2.84, "Ba–In": 3.66}, "neighbours": {"Ba": "4 In at 3.66 Å, 4 Ga at 3.66 Å and 8 Mg (4 at 3.76 and 4 at 3.96 Å)", "Mg": "2 Ga at 2.84 Å, 2 In at 2.99 Å, 4 Mg at 3.39 Å and 4 Ba (2 at 3.76 and 2 at 3.96 Å) [distorted cuboctahedron]", "In": "1 Ga at 2.74 Å, 4 Mg at 2.99 Å and 4 Ba at 3.66 Å", "Ga": "1 In at 2.74 Å, 4 Mg at 2.84 Å and 4 Ba at 3.66 Å"}, "lowest_mixture_of_other_formulas": [{"formula": "BaMg2Ga2", "space_group": "I4/mmm", "share_of_atoms": 0.5, "formation_energy_eV_per_atom": -0.389, "structure_is_from": "OQMD"}, {"formula": "BaMg2In2", "space_group": "I4/mmm", "share_of_atoms": 0.5, "formation_energy_eV_per_atom": -0.421, "structure_is_from": "the Materials Project"}], "energy_above_that_mixture_meV_per_atom": 3}, "structure": {"cell": {"a": 4.798, "c": 12.089}, "sites": [["Ba", "2a", 0, 0, 0], ["Mg", "4b", 0, 0.5, 0.2392], ["In", "2a", 0, 0, 0.387], ["Ga", "2a", 0, 0, 0.6139]], "relaxed_in": "r²SCAN", "before_relaxation": {"source": "a calculated one from the Open Quantum Materials Database", "space_group": "I4mm", "cell": {"a": 4.808, "c": 12.195}, "sites": [["Ba", "2a", 0, 0, 0], ["Mg", "4b", 0, 0.5, 0.2399], ["In", "2a", 0, 0, 0.386], ["Ga", "2a", 0, 0, 0.6138]]}}, "notes_on_the_results": {"notes": ["The formation energy is relative to bcc Ba, hcp Mg, tetragonal In and α-Ga.", "No moments survive from a start with parallel spins."]}, "run_times": {"relaxation_and_ground_state": ["The learned potential PET-MAD, first guess at the structure, which DFT may not use (5 atoms): 14 s on 4 vCPUs (Intel Xeon).", "r²SCAN single point, 4 runs (5 atoms): from 11 s (243 k-points, light settings) to 24 s (800 k-points) on 4 vCPUs (AMD EPYC), summing to 64 s.", "r²SCAN relaxation (5 atoms, 256 k-points, 5 steps): 21 s on 4 vCPUs (AMD EPYC).", "r²SCAN single point with band energies (5 atoms, 400 k-points, bands at 153 k-points): 32 s on 4 vCPUs (AMD EPYC).", "Together these used 8.7 vCPU-minutes."]}}